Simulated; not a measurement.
{"series": "ZnBr* + H* → Zn* + HBr*, on the clean faces of conductors", "what_changes": "the face", "about": "These values are gathered from the members' own records, and the series may have further members that aren't given here. A pair of members is compared in the methods that have both. The methods disagree on it if two put it in opposite orders, each by more than any stated margin, and it's otherwise too close to tell if one is within that margin. Signs are counted likewise. A percentage is null where the mean size is within the margin. Agreement between methods doesn't show that they're right.", "quantities": [{"quantity": "the reaction's energy, in eV", "methods_and_checks": ["Plane-wave PAW DFT. rev-vdW-DF2 made the structures and vibrations, from starts that learned potentials proposed, and r²SCAN+rVV10, optB88-vdW and RPBE are single points on those structures. optB88-vdW is close kin to rev-vdW-DF2, so their agreement shows little, and RPBE has no dispersion, so it binds large fragments too weakly. A star marks what is adsorbed. Each fragment is alone in its cell on a clean face, where a film that grows is crowded and rough. Energies are electronic, with no zero-point energy unless they say so. Against 9 binding energies of H, O and small molecules on Ru, Rh and Ir, derived from measurements, the mean absolute error was 0.33 eV (29% of the mean size) in rev-vdW-DF2, 0.49 (43%) in r²SCAN+rVV10, 0.33 (29%) in optB88-vdW and 0.29 (25%) in RPBE. In rev-vdW-DF2, all of them were too strong. RPBE's error is mostly that of NH₃ and two alkanes, which it binds too weakly or not at all. In rev-vdW-DF2, 7 differences between them of over 0.2 eV (0.61 on average) were 25% off, and 100% had the right sign. So rev-vdW-DF2 missed our pass mark (0.2 eV and 25%, with differences under 50% off and 85% right in sign). Trends between faces are barely tested. No measured case had a halogen, a precursor or a large ligand, or was on Mo or a compound. In all 26 whole reactions that were checked against tabulated enthalpies (of metal halides, carbonyls and RuO₄), all four methods put the way from the gaseous precursor to the film too far uphill, by a mean 1.6 to 1.9 eV a molecule (47% to 57% of the mean size). Their spread doesn't show this error, and how it's shared among the steps is unknown."], "members": [{"member": "Mo(110)", "rev-vdW-DF2": 1.93, "r²SCAN+rVV10": 2.14, "optB88-vdW": 1.98, "RPBE": 1.96}, {"member": "W(110)", "rev-vdW-DF2": 1.98, "r²SCAN+rVV10": 2.2, "optB88-vdW": 1.98, "RPBE": 1.9}], "agreement": {"margin": 0.05, "all methods but RPBE": {"on_each_member's_sign": {"agree": 2, "disagree": 0}, "on_each_pair's_order": {"agree": 0, "disagree": 0, "too_close_to_tell": 1}}, "all methods": {"on_each_member's_sign": {"agree": 2, "disagree": 0}, "on_each_pair's_order": {"agree": 0, "disagree": 1}}, "r²SCAN+rVV10 against rev-vdW-DF2": {"on_each_member's_sign": {"agree": 2, "disagree": 0}, "on_each_pair's_order": {"agree": 0, "disagree": 0, "too_close_to_tell": 1}, "mean_difference": 0.215, "mean_absolute_difference_as_percent_of_the_mean_size": 11.0, "mean_absolute_difference_in_changes_between_members_as_percent_of_their_mean_size": 20.0}, "optB88-vdW against rev-vdW-DF2": {"on_each_member's_sign": {"agree": 2, "disagree": 0}, "on_each_pair's_order": {"agree": 0, "disagree": 0, "too_close_to_tell": 1}, "mean_difference": 0.025, "mean_absolute_difference_as_percent_of_the_mean_size": 1.3, "mean_absolute_difference_in_changes_between_members_as_percent_of_their_mean_size": 100.0}, "RPBE against rev-vdW-DF2": {"on_each_member's_sign": {"agree": 2, "disagree": 0}, "on_each_pair's_order": {"agree": 0, "disagree": 0, "too_close_to_tell": 1}, "mean_difference": -0.025, "mean_absolute_difference_as_percent_of_the_mean_size": 2.8, "mean_absolute_difference_in_changes_between_members_as_percent_of_their_mean_size": 220.0}}}]}